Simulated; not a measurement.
{"formula": "Sb3As", "space_group": "R-3m", "property": "orbital make-up of the electronic states", "method": {"name": "r²SCAN+rVV10, with Löwdin's projections of the states", "program": "our DFT code", "known_error": "In our tests on 61 crystals, our DFT code and VASP agreed within 0.05 eV on a centre and 1 point on a share nine times in ten, but another choice of orbitals often changes a share by 10 to 60% of itself, and typically moves a centre by 0.1 eV, or by 0.3 for an early metal's d and 0.7 for a metal's p."}, "notes": ["Our DFT code projects the states on free atoms' orbitals, made orthogonal by Löwdin's method, and our own script averages over energy, so counts and shares are approximate.", "A shell's centre is the mean energy of the middle 80% of its filled states, over all its element's atoms, and its marks are the means around their 10% and 90% points. Its count includes its share of the bonds, so a formally empty shell has one too.", "Energies are from the Fermi level, and states are counted down to −17 eV. A shell may have gaps between its marks, so its centre is a mean and needn't be a level. Weight in a distant band can pull a mark far out, and the centre too.", "Densities of states are of both spins, and are converged to about 5%, except beside narrow peaks and in dips. Those at the Fermi level are averaged over about 0.1 eV, so beside a steep edge they take in its tail.", "The rest of the states lies in shells that aren't named, such as most elements' outer s, or in no orbital, as between the atoms.", "These states are calculated without spin–orbit coupling, which would split Sb 5p."], "values": {"filled_shells": {"Sb 5s": {"electrons_per_atom": 1.8, "centre_eV": -9.2, "lower_mark_eV": -12.2, "upper_mark_eV": -3.6}, "Sb 5p": {"electrons_per_atom": 3.1, "centre_eV": -3.44, "lower_mark_eV": -8.9, "upper_mark_eV": -0.8}, "As 4s": {"electrons_per_atom": 1.8, "centre_eV": -10.85, "lower_mark_eV": -13.0, "upper_mark_eV": -4.7}, "As 4p": {"electrons_per_atom": 3.4, "centre_eV": -3.45, "lower_mark_eV": -8.2, "upper_mark_eV": -0.8}}, "states_at_the_fermi_level_per_eV_per_atom": 0.35, "mean_states_per_eV_per_atom_in_ranges_from_the_fermi_level": {"−1.5 to 0 eV": 0.48, "−0.3 to 0 eV": 0.37, "0 to 0.3 eV": 0.31, "0 to 1.5 eV": 0.44}, "shares_at_the_fermi_level_percent": {"Sb 5p": 64, "As 4p": 21, "Sb 5s": 10, "As 4s": 3, "the rest": 3}, "states_at_the_fermi_level_per_eV_per_atom_of_its_element": {"Sb 5s": 0.045, "Sb 5p": 0.3, "As 4s": 0.039, "As 4p": 0.29}}, "structure": {"cell": {"a": 4.218, "c": 20.612}, "sites": [["Sb", "3a", 0, 0, 0], ["Sb", "6c", 0, 0, 0.2449], ["As", "3b", 0, 0, 0.5]], "relaxed_in": "r²SCAN+rVV10", "starting_structure": "a calculated one from the Alexandria database"}, "ground_state": {"method": "r²SCAN+rVV10", "program": "our DFT code", "energy_above_hull_meV_per_atom": 73, "magnetic_order": "none"}, "notes_on_the_results": {"notes": ["Within 1.5 eV of the Fermi level the density of states, per eV and atom and averaged over about 0.1 eV, is highest (0.56) at −1.30 eV. Within 1.5 eV of the Fermi level it is lowest (0.27) at +0.05 eV.", "The remaining notes are on the crystal's structure and ground state.", "Another structure of this formula, one from Alexandria in space group Pmm2, lies 38 meV per atom below the crystal."]}, "run_times": {"this_property": ["Our DFT code, r²SCAN+rVV10 single point with density of states (4 atoms, 10×10×10 k-mesh, 18×18×18 k-mesh for the density of states): 19 s on 16 vCPUs (Intel Xeon)."]}}